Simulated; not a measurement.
{"formula": "CsCuAlF6", "space_group": "Pnma", "property": "electric field gradients and quadrupole couplings", "method": {"name": "r²SCAN+U (U = 3 eV on Cu)", "program": "dft", "known_error": "In our tests on 74 crystals, none a known magnet or with a U, 83 quadrupole couplings lay typically 10% from the measured ones, but small ones can be far off, and in four salts with nearly degenerate d orbitals Fe's Mössbauer splittings were mostly 1.6 to 3 times too large."}, "notes": ["The gradients are for atoms at rest. Vzz is the tensor's principal value of largest size. A coupling is the size of eQVzz/h, for the isotope's tabulated quadrupole moment Q (Stone, IAEA, INDC(NDS)-0833, 2021). A site's number counts its element's sites in the structure's order.", "The gradients are those of the magnetic state, whose order, uneven filling of the orbitals or slight distortion can give a site a gradient or an asymmetry that the structure's symmetry forbids. Where it makes a site's atoms differ, the largest is given. An NQR line leaves out the hyperfine field of that order, which would split it.", "The remaining notes are on the crystal's structure and ground state.", "In our tests on five chlorides and bromides, the gap in r²SCAN with a U was up to 1.5 eV too narrow. We have tested no fluoride, whose gap may be several eV too narrow.", "r²SCAN+U can choose the wrong magnetic order, or give one to a crystal that really has none."], "caution": "The crystal's structure or ground state is in some doubt; see the notes after the results.", "structure": {"cell": {"a": 6.992, "b": 7.141, "c": 10.173}, "sites": [["Cs", "4c", 0.0114, 0.25, 0.3711], ["Cu", "4c", 0.2215, 0.25, 0.743], ["Al", "4a", 0, 0, 0], ["F", "4c", 0.0355, 0.25, 0.0381], ["F", "4c", 0.4669, 0.25, 0.8236], ["F", "8d", 0.1499, 0.0208, 0.8577], ["F", "8d", 0.2064, 0.553, 0.0975]], "relaxed_in": "r²SCAN+U (U = 3 eV on Cu)", "starting_structure": "a calculated one from the Materials Project"}, "values": {"sites": {"Cs": {"Vzz_1e21_V_per_m2": 3.0, "asymmetry": 0.02, "isotope": "133Cs", "quadrupole_coupling_size_MHz": 0.249, "highest_NQR_line_MHz": 0.053}, "Cu": {"Vzz_1e21_V_per_m2": 29.8, "asymmetry": 0.07, "Vzz_axis": "towards a neighbouring F", "isotope": "63Cu", "quadrupole_coupling_size_MHz": 158, "highest_NQR_line_MHz": 79.3}, "Al": {"Vzz_1e21_V_per_m2": 1.69, "asymmetry": 0.1, "isotope": "27Al", "quadrupole_coupling_size_MHz": 6.0, "highest_NQR_line_MHz": 1.79}, "F1": {"Vzz_1e21_V_per_m2": 10.2, "asymmetry": 0.13}, "F2": {"Vzz_1e21_V_per_m2": 12.1, "asymmetry": 0.44}, "F3": {"Vzz_1e21_V_per_m2": 7.7, "asymmetry": 0.55}, "F4": {"Vzz_1e21_V_per_m2": 7.93, "asymmetry": 0.31}}}, "ground_state": {"method": "r²SCAN+U", "program": "dft", "energy_above_hull_meV_per_atom": 0, "magnetic_order": "antiferromagnetic"}, "notes_on_the_results": {"notes": ["Among the atoms of Cu, Vzz lies along 2 different directions.", "By Löwdin's projections, Cu's d orbitals hold 9.13 electrons, and dxy + dx²−y² − (dxz + dyz)/2 − dz² is +0.83, with z along the axis of Vzz. These counts move charge from anions to cations, so they compare only between sites with like neighbours, and to about 0.03 electron. A positive imbalance makes Vzz more positive, but uneven p orbitals, which aren't counted, often outweigh it.", "The remaining notes are on the crystal's structure and ground state.", "The electrons with a U may settle in several states, and this is the lowest that a search found in this cell."]}, "run_times": {"this_property": ["r²SCAN+U single point with electric field gradients (36 atoms, 72 k-points, spin-polarised): 1.7 min on 16 vCPUs (AMD EPYC).", "r²SCAN+U single point (36 atoms, 72 k-points, spin-polarised): 2.4 min on 16 vCPUs (AMD EPYC).", "Together these used 66 vCPU-minutes."]}}